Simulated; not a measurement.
{"formula": "C15H12BrNO", "space_group": "P2_1", "property": "Bader charges", "method": {"name": "r²SCAN+rVV10, with Bader's analysis of the density", "program": "our DFT code", "known_error": "In our tests on over 100 crystals, our DFT code's and VASP's mean charges of an element differed by 0.01 e in the median, and by about 0.3 e at most, in perchlorates, where our DFT code's match a calculation with all the electrons."}, "notes": ["Sites are numbered by element in the order of the structure's list, and are given only where an element's atoms differ by 0.05 e or more.", "A Bader charge is not an oxidation state: in a salt it's usually smaller, and in an alloy it also counts how the atoms share the space.", "Our own script averages the atoms' charges, and gives any maximum of the density on a bond between two like atoms of a non-metal or metalloid to those atoms.", "The remaining notes are on the crystal's structure and ground state.", "In a crystal of molecules, the gap in r²SCAN+rVV10 was typically 35 to 45% narrower than by G₀W₀ in our tests."], "structure": {"cell": {"a": 7.914, "b": 4.598, "c": 16.67, "beta": 96.99}, "sites": [["C", "2a", 0.0701, 0, 0.2658], ["C", "2a", 0.0663, 0.0706, 0.5892], ["C", "2a", 0.0699, 0.5406, 0.136], ["C", "2a", 0.0811, 0.2228, 0.3296], ["C", "2a", 0.076, 0.8451, 0.6468], ["C", "2a", 0.0842, 0.3328, 0.077], ["C", "2a", 0.2096, 0.8629, 0.2465], ["C", "2a", 0.2093, 0.1828, 0.5616], ["C", "2a", 0.2153, 0.6454, 0.1839], ["C", "2a", 0.2387, 0.739, 0.6758], ["C", "2a", 0.2425, 0.2222, 0.064], ["C", "2a", 0.3747, 0.5333, 0.1711], ["C", "2a", 0.3719, 0.0757, 0.5915], ["C", "2a", 0.3834, 0.8498, 0.6489], ["C", "2a", 0.3853, 0.3247, 0.1121], ["H", "2a", 0.0287, 0.7515, 0.9595], ["H", "2a", 0.0576, 0.6588, 0.4332], ["H", "2a", 0.0553, 0.1199, 0.8547], ["H", "2a", 0.0536, 0.4501, 0.7664], ["H", "2a", 0.1992, 0.3549, 0.517], ["H", "2a", 0.2536, 0.5623, 0.7189], ["H", "2a", 0.2548, 0.0586, 0.0184], ["H", "2a", 0.331, 0.9189, 0.2808], ["H", "2a", 0.3709, 0.6119, 0.4095], ["H", "2a", 0.4885, 0.6095, 0.2077], ["H", "2a", 0.5083, 0.7651, 0.6706], ["H", "2a", 0.4928, 0.8721, 0.4671], ["O", "2a", 0.2226, 0.3035, 0.3627], ["N", "2a", 0.4858, 0.6817, 0.4363], ["Br", "2a", 0.3973, 0.6711, 0.9034]], "relaxed_in": "r²SCAN+rVV10", "starting_structure": "a measured one from the Crystallography Open Database"}, "values": {"mean_charges_e": {"C": 0.07, "H": 0.13, "O": -1.22, "N": -1.31, "Br": -0.11}, "charges_of_unlike_sites_e": {"C1": -0.04, "C2": -0.04, "C3": -0.03, "C4": 0.96, "C5": -0.03, "C6": -0.03, "C7": -0.03, "C8": -0.02, "C9": 0.02, "C10": -0.04, "C11": 0.01, "C12": 0.01, "C13": 0.48, "C14": -0.04, "C15": -0.12, "H1": 0.05, "H2": 0.06, "H3": 0.05, "H4": 0.04, "H5": 0.07, "H6": 0.04, "H7": 0.08, "H8": 0.07, "H9": 0.48, "H10": 0.08, "H11": 0.09, "H12": 0.46}, "mean_basin_volumes_Å3": {"C": 10.4, "H": 5.9, "O": 16.6, "N": 16.0, "Br": 38.5}}, "ground_state": {"method": "r²SCAN+rVV10", "program": "our DFT code", "energy_above_hull_meV_per_atom": 232, "magnetic_order": "none"}, "run_times": {"this_property": ["Our DFT code, r²SCAN+rVV10 single point with Bader charges (60 atoms, 70 k-points): 46 s on 16 vCPUs (Intel Xeon)."]}}